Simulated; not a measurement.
{"formula": "Sr2InSbO6", "space_group": "P2_1/c", "property": "Seebeck coefficient against doping and temperature", "of": {"carriers": "electrons"}, "method": {"name": "Boltzmann equation at a constant relaxation time, on r²SCAN's bands with spin–orbit coupling", "program": "The DFT code and BoltzTraP2 26.3.1", "known_error": "In our only tests with gaps over 1 eV in r²SCAN, on three oxides and TiCoSb, whose gaps reach 2.2 eV, it fell short of all 14 measured coefficients, typically by a third. Our checks add no k-points between the lines that a note describes, so a value can occasionally be off by several times what they show, above all where many bands cross near an edge, as in a supercell."}, "notes": ["Each mass is that of one parabolic band with as many electrons and the same conductivity or Seebeck coefficient.", "The values without an axis are for grains of all orientations side by side. In so low a symmetry the axes are the conductivity's principal ones, which are found anew at each doping and temperature.", "While one sign of carrier conducts, the coefficient depends on how the relaxation time changes with energy, and not on its length. The second set of values has scattering in proportion to the density of states, which in doped crystals missed measurements by more, nearly always falling short, and sometimes had the wrong sign.", "The highest power factor is sought among the dopings of 10¹⁷ to 10²¹ per cm³ that give the coefficient the carriers' own sign, and leave the Fermi level within 0.5 eV of the gap.", "Doping only moves the Fermi level in the static crystal's bands, which is crude at 10²¹ per cm³. Phonon drag and polarons are left out, and whether the crystal can be so doped or so heated isn't calculated.", "The remaining notes are on the crystal's structure and ground state.", "The gap in r²SCAN is typically 20 to 30% too narrow, by our tests."], "caution": "The crystal's structure or ground state is in some doubt; see the notes after the results.", "structure": {"cell": {"a": 5.736, "b": 5.754, "c": 9.925, "beta": 125.2}, "sites": [["Sr", "4e", 0.2563, 0.0298, 0.75], ["In", "2a", 0, 0, 0], ["Sb", "2d", 0.5, 0, 0.5], ["O", "4e", 0.1901, 0.016, 0.2604], ["O", "4e", 0.2628, 0.7064, 0.0362], ["O", "4e", 0.3338, 0.2258, 0.038]], "relaxed_in": "r²SCAN", "starting_structure": "a calculated one from the Materials Project"}, "values": {"net_doping_per_cm3": [1e+18, 1e+19, 1e+20, 1e+21], "seebeck_coefficient_microvolt_per_K": {"300 K": [-367, -181, -53, null], "600 K": [-458, -263, -100, null], "900 K": [-511, -315, -138, null]}, "seebeck_coefficient_with_scattering_by_density_of_states_microvolt_per_K": {"300 K": [-322, null, -33, null], "600 K": [-411, -219, -67, null], "900 K": [-462, -268, -98, null]}, "seebeck_coefficient_by_axis_microvolt_per_K": {"best conducting": {"300 K": [-367, -180, -52, null], "600 K": [-457, -263, -99, null], "900 K": [-510, -314, -137, null]}, "second": {"300 K": [-367, null, null, null], "600 K": [null, null, null, null], "900 K": [null, null, -138, null]}, "third": {"300 K": [null, null, null, null], "600 K": [null, null, null, null], "900 K": [null, null, null, null]}}, "conductivity_over_relaxation_time_1e18_per_ohm_m_s": {"300 K": [0.074, null, null, null], "600 K": [null, null, 6.9, null], "900 K": [0.071, null, 6.8, null]}, "conductivity_over_relaxation_time_by_axis_1e18_per_ohm_m_s": {"best conducting": {"300 K": [0.081, 0.81, 7.6, null], "600 K": [0.079, 0.79, 7.5, null], "900 K": [0.077, 0.77, 7.4, null]}, "second": {"300 K": [0.073, null, null, null], "600 K": [null, null, null, null], "900 K": [null, null, 6.7, null]}, "third": {"300 K": [null, null, null, null], "600 K": [null, null, null, null], "900 K": [null, null, null, null]}}, "fermi_level_above_the_conduction_band_bottom_eV": {"300 K": [-0.04, 0.03, 0.2, null], "600 K": [-0.15, -0.02, 0.19, null], "900 K": [-0.27, -0.08, 0.17, null]}, "conductivity_mass_in_electron_masses": {"300 K": [0.38, null, null, null], "600 K": [null, null, 0.41, null], "900 K": [0.4, null, 0.41, null]}, "seebeck_mass_in_electron_masses": {"300 K": [0.37, 0.38, 0.38, null], "600 K": [0.38, 0.38, 0.39, null], "900 K": [0.38, 0.38, 0.39, null]}, "highest_power_factor_over_relaxation_time_1e10_W_per_m_K2_s": {"300 K": null, "600 K": null, "900 K": null}, "doping_at_that_power_factor_per_cm3": {"300 K": null, "600 K": null, "900 K": null}, "seebeck_coefficient_at_that_power_factor_microvolt_per_K": {"300 K": null, "600 K": null, "900 K": null}, "gap_of_these_bands_eV": 2.64}, "ground_state": {"method": "r²SCAN", "program": "dft", "energy_above_hull_meV_per_atom": 0, "magnetic_order": "none"}, "notes_on_the_results": {"notes": ["The bands have a gap of 2.64 eV, against a gap of 2.64 eV without spin–orbit coupling.", "Within 0.3 eV of their bottom, the conduction bands have minima at Γ (one valley).", "The sums count the calculated bands' states within 1.2 eV of the band edges, with BoltzTraP2's limit on the Fermi function's argument (fd._FD_XMAX) set to 60. For the second set, our script finds the mean squared velocity at each energy in bins of 0.005 meV, on up to eight randomly shifted k-meshes.", "BoltzTraP2 interpolated the bands from 588 k-points that symmetry leaves distinct, and misses further points near the edges by about 1 meV. The crystal's lattice planes lie up to 8.1 Å apart, so each k-point near a band edge was put on a line of 12 across the zone, at right angles to those planes. As a check, the sums were repeated with lines of half as many, and with a Fourier series that is smoother from one line to the next, each time with other random shifts. That changes the given tables of Seebeck coefficients and conductivities by 5% or less, with a coefficient's size taken as at least 86 μV/K and at most 500. Any that it changes by over 5%, or doesn't give, is null, as is an axis's coefficient wherever its conductivity is. So is any mass or power factor that rests on one, or itself changes by over 10%, or whose best doping isn't settled.", "A Seebeck coefficient is also null where the Fermi level would lie over 0.5 eV beyond the gap, which wasn't calculated.", "The remaining notes are on the crystal's structure and ground state.", "Learned potentials relaxed some other structures of this formula and put them higher, and DFT didn't calculate them, so one may still be lower."]}, "run_times": {"this_property": ["r²SCAN+SOC single point with band energies, 3 runs (20 atoms, 36 k-points): from 26 s (bands at 48 k-points) to 63 s (bands at 131 k-points) on 16 vCPUs (AMD EPYC), summing to 2.0 min.", "r²SCAN+SOC single point with band energies, 2 runs (20 atoms, 36 k-points): 61 s (bands at 202 k-points) and 4.9 min (bands at 203 k-points) on 16 vCPUs (Intel Xeon).", "BoltzTraP2, band interpolation and Boltzmann transport, 3 runs (20 atoms, 18 bands): from 29 s (375 irreducible k-points) to 30 s (588 irreducible k-points) on 4 vCPUs (AMD EPYC), summing to 89 s.", "BoltzTraP2, band interpolation and search for valleys (20 atoms, 18 bands, 189 irreducible k-points): 3 s on 4 vCPUs (Intel Xeon).", "Together these used 2.2 vCPU-hours."]}}